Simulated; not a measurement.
{"material": "Fm-3m PaN(111) on P6₃22 Ni₃N(10-11)", "family": "joints between two conductors", "design": {"substrate": "Ni3N", "film": "PaN", "fit": 1}, "method": "One abrupt interface between two stoichiometric slabs in vacuum, at 0 K, with the film strained to the substrate. Indices are on the axes of each space group's standard setting. Each crystal was relaxed beforehand in r²SCAN+rVV10 in VASP. The learned potential PET-MAD ranked its faces and endings, and with D3 chose the arrangement, and but for magnetic metals and some other magnets set the film's thinning and inner displacements and each slab's far face, which DFT holds as they are. r²SCAN+rVV10 in our DFT code (PAW, 480 eV, dipole correction) relaxed up to 6 Å on each side of the interface, and the same atoms of each slab alone, for up to three pairs of endings. The values are those of the pair with the highest work of separation less the cost of its two cuts, which is the potential's less what the bare slabs gain in DFT.", "check_against_measurements": {"summary": "The works were compared with published values for 30 pairs. The 6 pairs of solid elements, whose values rest on estimated surface energies, were 0.27 J/m² off (root mean square), but the 24 of a metal on a carbide, nitride or boride, mostly measured as liquid drops and then raised by 28% (the median by which the solid metals' calculated surface energies exceed their liquids' measured surface tensions), were 1.3 J/m² too high on average, and their differences hardly beat predicting none (1.15 against 1.26 J/m²). The work functions of 41 faces, nearly all of elements, were 0.31 eV off, and 0.11 eV too low on average. Works between other compounds, and the distance, are unchecked. About a fifth of the library was added after this comparison: most of its magnets, ordered alloys and semimetals, every crystal of over 24 atoms, and those with Pr, Nd or a noble gas.", "properties": {"work of separation": {"bar": "missed, with an error in a change of 1.18 J/m², against a bar of 0.45 and 1.44 for predicting no change", "least_change_taken_as_resolved": "1.45 J/m²"}, "contact potential": {"bar": "missed, with an error in a change of 0.41 eV, against a bar of 0.30 and 0.82 for predicting no change", "least_change_taken_as_resolved": "0.45 eV"}}}, "warnings": ["Nothing tests how far the two crystals would react in time, or whether this interface could be grown. Other faces, endings or oxygen contents can give very different values."], "caution": "Some of these results are doubtful; see the notes after them.", "substrate": {"formula": "Ni3N", "space_group": "P6_322", "lattice_lengths_A": [4.57, 4.57, 4.228], "face": "(10-11)", "cells_in_the_ending": 1, "outer_planes_before_relaxing": "Ni, NiN at 0.6 Å, NiN at 1.1 Å, Ni at 1.4 Å", "on_the_relaxed_bare_face": "each element's outermost atom lies at a depth of 0.0 Å for Ni and 0.3 Å for N", "bare_work_function_eV": 4.63}, "film": {"formula": "PaN", "space_group": "Fm-3m", "lattice_lengths_A": [4.935, 4.935, 4.935], "face": "(111)", "cells_in_the_ending": 1, "outer_planes_before_relaxing": "Pa, N at 1.4 Å, Pa at 2.8 Å", "on_the_relaxed_bare_face": "each element's outermost atom lies at a depth of 0.0 Å for Pa and 1.3 Å for N", "note": "The lattice lengths are the unstrained crystal's, and the bare levels the strained film's.", "bare_work_function_eV": 3.26}, "fit": "5 cells of PaN(111) on 2 of Ni₃N(10-11), with [1-21] along [11-2-3], in 52.9 Å² and 114 atoms; the film is strained by +3.3% and −2.9% in the plane and −0.4% along its normal", "values": {"work_of_separation_J_per_m2": 5.21, "shortest_distance_across_A": 2.22, "contact_potential_eV": -1.37}, "standard_errors": {}, "definitions": {"work_of_separation_J_per_m2": "The energy to part the interface into two relaxed slabs, with the film still strained.", "shortest_distance_across_A": "The shortest distance between an atom of the substrate and one of the film.", "contact_potential_eV": "The film's work function less the substrate's, on the bare faces that join."}, "search": ["the learned potential PET-MAD, with D3's dispersion, relaxed 96 placings of 6 pairs of endings, and has a work of separation of 5.29 J/m² for this one", "Ni₃N ends, before relaxing and in one cell of its face, in Ni, NiN at 0.6 Å, NiN at 1.1 Å, Ni at 1.4 Å", "PaN ends, before relaxing and in one cell of its face, in Pa, N at 1.4 Å, Pa at 2.8 Å"], "other_endings": ["in the same DFT with Ni₃N ending in Ni, Ni at 0.5 Å, NiN at 1.1 Å, NiN at 1.6 Å, which ranks 0.72 J/m² behind: contact potential −1.20 eV and work of separation 4.48 J/m², with a bare work function of 4.46 eV for Ni₃N and Pa–N nearest across (its joined cell's furthest atom, of N, moved 0.43 Å)", "in the same DFT with Ni₃N ending in Ni, Ni at 0.5 Å, Ni at 1.0 Å, NiN at 1.6 Å, which ranks 0.80 J/m² behind: contact potential −1.18 eV and work of separation 4.53 J/m², with a bare work function of 4.44 eV for Ni₃N and Pa–Ni nearest across (its joined cell's furthest atom, of Ni, moved 0.75 Å)"], "bonding": "shortest distance across 2.22 Å (Pa–N, the film's atom first); contacts within 1.17 times their covalent radii and 0.7 Å of both atoms' shortest: Pa–N 22.7 per nm² at 2.22–2.67 Å, Pa–Ni 24.6 per nm² at 2.64–3.05 Å", "structure": {"cell_A": [[-2.285, 5.791, 0.0], [-6.856, -5.791, 0.0], [0.0, 0.0, 38.4]], "symbols": "Ni Ni Ni N Ni N Ni Ni Ni Ni Ni N Ni N Ni Ni Ni Ni Ni N Ni N Ni Ni Ni Ni Ni N Ni N Ni Ni Ni Ni Ni N Ni N Ni Ni Ni Ni Ni N Ni N Ni Ni Ni Ni Ni N Ni N Ni Ni Ni Ni Ni N Ni N Ni Ni N Pa N Pa N Pa N Pa N Pa N Pa N Pa N Pa N Pa N Pa N Pa N Pa N Pa N Pa N Pa N Pa N Pa N Pa N Pa N Pa N Pa N Pa N Pa N Pa N Pa", "substrate_atoms": 64, "positions_from_the_learned_potential_A": [[-5.84, -2.42, 6.79], [-3.06, 1.12, 7.32], [-8.41, -1.36, 7.62], [-6.86, -5.49, 7.76], [-0.83, 1.94, 7.96], [-6.88, -2.18, 8.2], [-6.12, -0.46, 8.42], [-3.03, 2.85, 9.05], [-3.82, 0.38, 9.5], [-7.58, -2.06, 9.98], [-1.54, 1.26, 10.42], [-2.27, 2.97, 10.7], [-5.36, -1.16, 10.93], [-6.86, -5.28, 11.18], [-6.1, -3.6, 11.44], [-7.6, -0.28, 11.87], [-1.5, 3.09, 12.37], [-0.75, 0.7, 12.83], [-6.11, -1.84, 13.32], [-6.88, -0.15, 13.57], [-3.07, 1.51, 13.88], [-2.28, 3.19, 14.08], [-8.38, -0.9, 14.35], [-7.6, -3.27, 14.85], [-5.97, -0.01, 15.15], [-3.2, 3.22, 15.7], [-3.65, 0.63, 16.33], [-6.8, -3.07, 16.75], [-8.1, -1.48, 16.76], [-2.59, 0.57, 17.93], [-1.45, 1.77, 17.04], [-5.54, -0.62, 17.38], [-3.55, 3.37, 6.79], [-7.63, 1.12, 7.32], [-3.84, -1.36, 7.62], [-4.58, 0.3, 7.76], [-5.4, 1.94, 7.96], [-4.59, 3.62, 8.2], [-1.55, -0.46, 8.42], [-5.31, -2.94, 9.05], [-8.39, 0.38, 9.5], [-3.01, -2.06, 9.98], [-6.11, 1.26, 10.42], [-4.55, -2.83, 10.7], [-3.08, 4.63, 10.93], [-4.58, 0.51, 11.18], [-3.81, 2.2, 11.44], [-3.03, -0.28, 11.87], [-3.78, -2.7, 12.37], [-5.33, 0.63, 12.83], [-3.81, 3.97, 13.31], [-2.28, -0.14, 13.57], [-5.39, -4.28, 13.9], [-4.56, -2.61, 14.07], [-3.77, -0.93, 14.35], [-5.27, 2.36, 14.59], [-1.34, 0.1, 15.11], [-5.39, -2.45, 15.74], [-6.03, -4.81, 16.45], [-5.3, 2.84, 18.15], [-3.21, -1.82, 16.54], [-7.42, -0.44, 18.27], [-5.86, 1.66, 16.76], [-1.26, -0.75, 17.22], [-0.36, 0.18, 31.61], [-1.12, 2.09, 30.75], [-2.34, 0.58, 29.1], [-0.36, 0.17, 27.77], [-1.12, 2.06, 26.33], [-2.35, 0.52, 24.91], [-0.39, 0.13, 23.52], [-1.15, 2.01, 22.02], [-2.38, 0.48, 20.79], [-0.32, 0.02, 19.25], [-3.56, -0.97, 31.61], [-4.32, 0.93, 30.75], [-5.54, -0.58, 29.1], [-3.56, -0.99, 27.77], [-4.32, 0.9, 26.33], [-5.55, -0.64, 24.91], [-3.55, -1.09, 23.48], [-4.33, 0.82, 22.07], [-5.59, -0.82, 20.75], [-3.59, -1.03, 19.15], [-3.1, 2.5, 31.61], [-3.87, 4.41, 30.75], [-5.08, 2.9, 29.1], [-3.1, 2.48, 27.77], [-3.87, 4.37, 26.33], [-5.09, 2.83, 24.91], [-3.12, 2.41, 23.49], [-3.84, 4.32, 22.04], [-5.06, 2.75, 20.88], [-3.21, 2.46, 19.01], [-6.76, -2.13, 31.61], [-7.52, -0.23, 30.75], [-1.89, 4.05, 29.1], [-6.76, -2.15, 27.77], [-7.52, -0.26, 26.33], [-1.89, 3.99, 24.91], [-6.77, -2.24, 23.52], [-7.54, -0.38, 22.08], [-1.85, 3.85, 20.58], [-6.74, -2.39, 19.05], [-6.3, 1.34, 31.61], [-4.78, -2.54, 30.75], [-6.0, -4.05, 29.1], [-6.3, 1.33, 27.77], [-4.78, -2.58, 26.33], [-6.01, -4.12, 24.91], [-6.33, 1.24, 23.51], [-4.8, -2.66, 22.06], [-6.02, -4.25, 20.7], [-6.29, 1.18, 19.33]], "relaxed_positions_A": [[-5.84, -2.42, 6.79], [-3.06, 1.12, 7.32], [-8.41, -1.36, 7.62], [-6.86, -5.49, 7.76], [-0.83, 1.94, 7.96], [-6.88, -2.18, 8.2], [-6.12, -0.46, 8.42], [-3.03, 2.85, 9.05], [-3.82, 0.38, 9.5], [-7.58, -2.06, 9.98], [-1.54, 1.26, 10.42], [-2.27, 2.97, 10.7], [-5.36, -1.16, 10.93], [-6.86, -5.28, 11.18], [-6.1, -3.6, 11.44], [-7.6, -0.28, 11.87], [-1.5, 3.09, 12.37], [-0.74, 0.56, 12.84], [-6.08, -1.9, 13.46], [-6.88, -0.16, 13.61], [-3.17, 1.42, 13.83], [-2.32, 3.11, 14.05], [-8.26, -1.05, 14.48], [-7.74, -3.6, 14.6], [-5.85, 0.09, 15.12], [-3.23, 3.05, 15.64], [-3.46, 0.49, 16.22], [-6.47, -3.64, 17.63], [-8.64, -1.49, 17.0], [-2.53, 0.61, 17.88], [-1.4, 1.88, 16.97], [-5.85, -0.47, 17.33], [-3.55, 3.37, 6.79], [-7.63, 1.12, 7.32], [-3.84, -1.36, 7.62], [-4.58, 0.3, 7.76], [-5.4, 1.94, 7.96], [-4.59, 3.62, 8.2], [-1.55, -0.46, 8.42], [-5.31, -2.94, 9.05], [-8.39, 0.38, 9.5], [-3.01, -2.06, 9.98], [-6.11, 1.26, 10.42], [-4.55, -2.83, 10.7], [-3.08, 4.63, 10.93], [-4.58, 0.51, 11.18], [-3.81, 2.2, 11.44], [-3.03, -0.28, 11.87], [-3.78, -2.7, 12.37], [-5.39, 0.67, 12.8], [-3.84, 3.9, 13.32], [-2.25, -0.2, 13.64], [-5.4, -4.28, 14.0], [-4.83, -2.52, 14.74], [-3.83, -0.98, 14.17], [-5.44, 2.42, 14.57], [-1.25, -0.12, 15.2], [-6.26, -2.57, 16.04], [-5.82, -4.95, 16.42], [-5.4, 3.29, 17.96], [-4.05, -1.92, 16.37], [-7.62, -0.24, 18.01], [-5.21, 1.78, 16.85], [-1.86, -1.23, 17.2], [-0.6, 0.42, 31.54], [-1.36, 2.32, 30.67], [-2.58, 0.81, 29.02], [-0.6, 0.4, 27.7], [-1.36, 2.29, 26.25], [-2.59, 0.75, 24.84], [-0.61, 0.34, 23.42], [-1.37, 2.23, 21.98], [-2.59, 0.69, 20.66], [-0.54, 0.26, 19.07], [-3.8, -0.74, 31.54], [-4.56, 1.17, 30.67], [-5.78, -0.35, 29.02], [-3.8, -0.76, 27.7], [-4.56, 1.13, 26.25], [-5.79, -0.41, 24.84], [-3.8, -0.82, 23.4], [-4.58, 1.1, 21.99], [-5.86, -0.43, 20.6], [-3.89, -0.75, 19.13], [-3.34, 2.73, 31.54], [-4.11, 4.64, 30.67], [-5.32, 3.13, 29.02], [-3.34, 2.72, 27.7], [-4.11, 4.61, 26.25], [-5.33, 3.06, 24.84], [-3.35, 2.65, 23.4], [-4.12, 4.55, 21.97], [-5.33, 3.01, 20.68], [-3.34, 2.59, 18.97], [-7.0, -1.9, 31.54], [-7.76, 0.01, 30.67], [-2.12, 4.29, 29.02], [-7.0, -1.92, 27.7], [-7.76, -0.03, 26.25], [-2.13, 4.22, 24.84], [-7.01, -1.99, 23.42], [-7.77, -0.1, 22.01], [-2.14, 4.14, 20.54], [-6.99, -2.12, 19.17], [-6.54, 1.58, 31.54], [-5.02, -2.31, 30.67], [-6.24, -3.82, 29.02], [-6.54, 1.56, 27.7], [-5.02, -2.34, 26.25], [-6.24, -3.88, 24.84], [-6.56, 1.49, 23.41], [-5.03, -2.39, 22.01], [-6.21, -4.05, 20.64], [-6.6, 1.56, 19.09]], "largest_force_eV_per_A": 0.055}, "notes_on_the_results": {"warnings": ["The joined cell has rearranged, moving an atom of N in Ni₃N by 1.9 Å, and another search could end elsewhere.", "The crystals have begun to react or mix, and the values include that. These atoms have lost at least half of their shortest bonds to their own crystal, and are bonded to the other: 4 Ni of Ni₃N (from N to Pa)."]}, "run_times": ["structure search with the learned potential PET-MAD and D3 (114 atoms): 366 s on 16 vCPUs (AMD EPYC).", "r²SCAN+rVV10 relaxation of a slab in our DFT code, 9 runs (50 to 114 atoms): 642 to 4,500 s each on 16 vCPUs (AMD EPYC, Intel Xeon).", "r²SCAN+rVV10 single point of a slab in our DFT code, 4 runs (50 to 114 atoms): 328 to 3,272 s each on 16 vCPUs (AMD EPYC, Intel Xeon).", "r²SCAN+rVV10 relaxation of a slab in our DFT code, 3 runs (64 atoms): 74 to 121 s each on 16 vCPUs (AMD EPYC, Intel Xeon).", "r²SCAN+rVV10 single point of a slab in our DFT code, 3 runs (64 atoms): 73 to 75 s each on 16 vCPUs (AMD EPYC)."]}